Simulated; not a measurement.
{"formula": "C12H34N2Nd2O26P4", "space_group": "P-1", "property": "band gap", "method": {"name": "HSE06, without phonons or spin–orbit coupling", "program": "our DFT code", "known_error": "In our tests on crystals other than halides to which it gave 4 to 6 eV, HSE06 missed 14 measured band gaps by 0.4 eV on average, nearly always too narrow, and 28 edges of absorption by as much, either way."}, "notes": ["Real 4f levels can lie within the gap, and absorb light below it.", "Coordinates of k are in the reciprocal axes of the conventional cell.", "The remaining notes are on the crystal's structure and ground state.", "Nd is calculated as trivalent, with its 4f electrons held in the core, so their moment and levels are left out. Its PAW file is pslibrary's, regenerated with an added f projector that was set by agreement with VASP."], "structure": {"cell": {"a": 9.352, "b": 9.659, "c": 9.68, "alpha": 106.56, "beta": 98.91, "gamma": 110.54}, "sites": [["N", "2i", 0.2413, 0.3333, 0.1877], ["H", "2i", 0.0476, 0.1125, 0.1208], ["H", "2i", 0.1122, 0.2387, 0.9605], ["H", "2i", 0.1586, 0.1879, 0.3088], ["H", "2i", 0.1724, 0.3901, 0.2318], ["H", "2i", 0.2571, 0.9034, 0.9126], ["H", "2i", 0.2366, 0.6641, 0.8197], ["H", "2i", 0.3186, 0.2914, -0.0088], ["H", "2i", 0.3264, 0.4717, 0.4869], ["H", "2i", 0.3514, 0.0678, 0.6635], ["H", "2i", 0.383, 0.7961, 0.8008], ["H", "2i", 0.3994, 0.3233, 0.4548], ["H", "2i", 0.4348, 0.8246, 0.5608], ["H", "2i", 0.441, 0.8263, 0.399], ["H", "2i", 0.4373, 0.5519, 0.2862], ["H", "2i", 0.4757, 0.724, 0.1304], ["H", "2i", 0.486, 0.386, 0.2414], ["H", "2i", 0.4942, 0.0399, 0.7472], ["Nd", "2i", 0.0901, 0.7267, 0.316], ["C", "2i", 0.0313, 0.4436, 0.4529], ["C", "2i", 0.0831, 0.0414, 0.5586], ["C", "2i", 0.1692, 0.1713, 0.1951], ["C", "2i", 0.2302, 0.3284, 0.0304], ["C", "2i", 0.4074, 0.4334, 0.2895], ["C", "2i", 0.4184, 0.4394, 0.4488], ["P", "2i", 0.2486, 0.5174, 0.0138], ["P", "2i", 0.2641, 0.0349, 0.148], ["O", "2i", 0.0304, 0.3285, 0.4873], ["O", "2i", 0.0807, 0.4796, 0.3489], ["O", "2i", 0.1069, 0.1544, 0.6738], ["O", "2i", 0.1606, 0.4767, 0.853], ["O", "2i", 0.1591, 0.8913, 0.1738], ["O", "2i", 0.183, 0.9861, 0.5262], ["O", "2i", 0.1896, 0.5948, 0.1358], ["O", "2i", 0.246, 1.0018, 0.9767], ["O", "2i", 0.2718, 0.7641, 0.8021], ["O", "2i", 0.369, 0.7909, 0.4588], ["O", "2i", 0.4291, 0.6229, 0.0385], ["O", "2i", 0.4372, 0.1087, 0.2396], ["O", "2i", 0.4638, 0.1214, 0.7271]], "relaxed_in": "r²SCAN+rVV10", "starting_structure": "a measured one from the Crystallography Open Database"}, "values": {"band_gap_eV": 5.6, "gap_type": "indirect, but nearly direct", "valence_top_at": "zone-boundary point k = (0.5, 0, 0)", "conduction_bottom_at": "zone-boundary point k = (0, 0.5, 0)", "least_direct_gap_eV": 5.61, "least_direct_gap_at": "Γ"}, "ground_state": {"method": "r²SCAN+rVV10", "program": "our DFT code", "energy_above_hull_meV_per_atom": 138, "band_gap_eV": 4.25, "magnetic_order_without_4f_moments": "none"}, "run_times": {"this_property": ["Our DFT code, HSE06 single point with band energies (80 atoms, 8 k-points, bands at 4 k-points): 5.8 min on 32 vCPUs (AMD EPYC)."]}}